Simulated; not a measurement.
{"formula": "Ba2ZnF7", "space_group": "C2/c", "property": "electric field gradients and quadrupole couplings", "method": {"name": "r²SCAN", "program": "dft", "known_error": "In our tests on 74 crystals, none a known magnet or with a U, 83 quadrupole couplings lay typically 10% from the measured ones, but small ones can be far off, and in four salts with nearly degenerate d orbitals Fe's Mössbauer splittings were mostly 1.6 to 3 times too large."}, "notes": ["The gradients are for atoms at rest. Vzz is the tensor's principal value of largest size. A coupling is the size of eQVzz/h, for the isotope's tabulated quadrupole moment Q (Stone, IAEA, INDC(NDS)-0833, 2021). A site's number counts its element's sites in the structure's order.", "The gradients are those of the magnetic state, whose order, uneven filling of the orbitals or slight distortion can give a site a gradient or an asymmetry that the structure's symmetry forbids. Where it makes a site's atoms differ, the largest is given. An NQR line leaves out the hyperfine field of that order, which would split it.", "The remaining notes are on the crystal's structure and ground state.", "Without a U, r²SCAN can turn an insulating oxide or halide with moments into a metal.", "r²SCAN can give a metal moments that are too large, or that the real one lacks, and can choose the wrong order."], "caution": "Some of these results are doubtful; see the notes after them.", "structure": {"cell": {"a": 11.606, "b": 9.198, "c": 7.232, "beta": 125.48}, "sites": [["Ba", "8f", 0.1625, 0.1434, 0.1848], ["Zn", "4e", 0, 0.5105, 0.25], ["F", "4e", 0, 0.9696, 0.25], ["F", "8f", 0.0516, 0.3704, 0.4742], ["F", "8f", 0.146, 0.356, 0.9212], ["F", "8f", 0.2357, 0.1092, 0.6057]], "relaxed_in": "r²SCAN", "starting_structure": "a calculated one from the Alexandria database"}, "values": {"sites": {"Ba": {"Vzz_1e21_V_per_m2": 9.14, "asymmetry": 0.32, "isotope": "137Ba", "quadrupole_coupling_size_MHz": 52.1, "highest_NQR_line_MHz": 26.5}, "Zn": {"Vzz_1e21_V_per_m2": -0.98, "asymmetry": 0.88, "Vzz_axis": "along b", "isotope": "67Zn", "quadrupole_coupling_size_MHz": 2.88, "highest_NQR_line_MHz": 0.777}, "F1": {"Vzz_1e21_V_per_m2": 4.29, "asymmetry": 0.22}, "F2": {"Vzz_1e21_V_per_m2": 11.5, "asymmetry": 0.05}, "F3": {"Vzz_1e21_V_per_m2": 12.5, "asymmetry": 0.17}, "F4": {"Vzz_1e21_V_per_m2": 5.06, "asymmetry": 0.16}}}, "ground_state": {"method": "r²SCAN", "program": "dft", "energy_above_hull_meV_per_atom": 86, "magnetic_order": "ferromagnetic"}, "notes_on_the_results": {"notes": ["At Ba, F1, F2, F3 and F4, a coarser mesh of k-points may change the gradient by up to a quarter, or by 0.04 × 10²¹ V/m² where it is small.", "Where the asymmetry is near 1, Vzz's sign and axis say little."]}, "run_times": {"this_property": ["r²SCAN single point with electric field gradients, 2 runs (20 atoms, spin-polarised): 1.7 min (288 k-points) and 3.0 min (648 k-points) on 16 vCPUs (AMD EPYC)."]}}